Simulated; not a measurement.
{"formula": "RbCl", "space_group": "Fm-3m", "property": "the gap, split-off energies, and Rashba and valley splittings of an insulator", "method": {"name": "a study of the band edges with spin–orbit coupling, starting from the crystal as relaxed in r²SCAN+rVV10", "program": "dft", "settings": {"functional": "r2SCAN"}, "run_in": "r²SCAN with spin–orbit coupling", "as_run": ["The DFT code calculated the crystal again in r²SCAN with spin–orbit coupling, self-consistently and with no atom moved."], "in_general": "The DFT code finds the band edges self-consistently with spin–orbit coupling, on the ground state's structure. A Rashba or other linear coefficient is half the slope at which the spins' branches part, from where time reversal joins them. In r²SCAN, split-off energies lie typically 5% under the measurements in Carrier and Wei (arXiv:cond-mat/0403409). One giant Rashba splitting matches Sakano's photoemission (arXiv:1205.3005). The gaps are too narrow. The DFT code gives the levels and spins. Our own scripts take their differences and slopes, and take the crystal field out of a split-off energy by Hopfield's model."}, "notes": ["The DFT code calculated the crystal again in r²SCAN with spin–orbit coupling, self-consistently and with no atom moved.", "The crystal has an inversion, which with time reversal keeps every level twofold, so no band's spins are split."], "structure": {"cell": {"a": 6.547}, "sites": [["Rb", "4a", 0, 0, 0], ["Cl", "4b", 0.5, 0.5, 0.5]], "relaxed_in": "r²SCAN+rVV10", "starting_structure": "a measured one from the Crystallography Open Database"}, "values": {"band_gap_with_spin–orbit_coupling_in_r²SCAN_in_eV": 5.61, "split-off_energy_of_the_valence_edge_in_r²SCAN_in_eV": 0.132, "spin_splitting_at_the_valence_edge_in_r²SCAN_in_meV": 0, "linear_coefficient_of_the_valence_edge's_spin_splitting_in_r²SCAN_in_eV_Å": 0, "share_of_Rashba's_pattern_in_the_valence_edge's_spins_in_r²SCAN_in_%": 0, "share_of_the_valence_edge's_spins_on_one_axis_in_r²SCAN_in_%": null, "overall_share_of_the_valence_edge's_spins_on_one_axis_in_r²SCAN_in_%": null, "split-off_energy_of_the_conduction_edge_in_r²SCAN_in_eV": null, "spin_splitting_at_the_conduction_edge_in_r²SCAN_in_meV": 0, "linear_coefficient_of_the_conduction_edge's_spin_splitting_in_r²SCAN_in_eV_Å": 0, "share_of_Rashba's_pattern_in_the_conduction_edge's_spins_in_r²SCAN_in_%": 0, "share_of_the_conduction_edge's_spins_on_one_axis_in_r²SCAN_in_%": null, "overall_share_of_the_conduction_edge's_spins_on_one_axis_in_r²SCAN_in_%": null, "valley_splitting_of_the_valence_edge_in_r²SCAN_in_meV": 0}, "notes_on_the_results": {"notes": ["Band gap with the coupling: 5.61 eV, direct, at Γ, against 5.65 eV without it.", "Without the coupling, the valence edge at Γ is a threefold level. With it, the edge there is fourfold, counting spins, and a twofold level lies 132 meV lower, which is the split-off energy.", "Without the coupling, the conduction edge isn't a threefold level that lies clear of the other bands, so it gets no split-off energy."]}, "run_times": {"this_calculation": ["r²SCAN single point, 2 runs (2 atoms): 1 s (5×5×5 k-mesh) and 2 s (8×8×8 k-mesh) on 4 vCPUs (Intel Xeon).", "r²SCAN single point with band energies, 2 runs (2 atoms, 5×5×5 k-mesh): 1 s (bands at 47 k-points) and 1 s (bands at 2 k-points) on 4 vCPUs (Intel Xeon).", "r²SCAN+SOC single point with band energies (2 atoms, 5×5×5 k-mesh, with a search for the band edges over many further k-points): 11 s on 4 vCPUs (Intel Xeon).", "Together these used 64 vCPU-seconds."]}}